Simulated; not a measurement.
{"formula": "RaPb2BrF5", "space_group": "P4/nmm", "property": "effective masses", "method": {"name": "r²SCAN without spin–orbit coupling or phonons, as the bare bands' conductivity masses, averaged over each edge's carriers at 300 K", "program": "The DFT code and BoltzTraP2 26.3.1", "known_error": "Without spin–orbit coupling, masses in compounds of Tl, Pb, Bi, Po or At can be far off, and in our tests on two lead chalcogenides were about four times the measured ones or more."}, "notes": ["A carrier's mass is the harmonic mean over directions.", "The distance to the next band is the least at one k-point, among the states within 0.1 eV of the edge.", "Spin–orbit coupling on its heavy atoms can change the masses markedly.", "Spin–orbit coupling splits a degenerate valence top, and can make the holes' density-of-states mass lighter.", "Values are capped at 50 mₑ. A heavier mass is only rough, and the interpolation's noise can make it far too light.", "The remaining notes are on the crystal's structure and ground state.", "Nearly all the compounds of Ra from which the hull is built are copies of like elements' compounds, so a missing competing phase is likelier than usual.", "Without spin–orbit coupling, the gap in r²SCAN of a halide of Tl or Pb is typically about 10% too narrow.", "With spin–orbit coupling a gap in r²SCAN is usually too narrow, so it needn't be nearer the real one than the gap without."], "structure": {"origin_choice": 2, "cell": {"a": 5.995, "c": 9.881}, "sites": [["Ra", "2a", 0.75, 0.25, 0], ["Pb", "2c", 0.25, 0.25, 0.2779], ["Pb", "2c", 0.25, 0.25, 0.6758], ["Br", "2b", 0.75, 0.25, 0.5], ["F", "2c", 0.25, 0.25, 0.0431], ["F", "8j", 0.0159, 0.0159, 0.8073]], "relaxed_in": "r²SCAN", "starting_structure": "a guess, made by putting other elements into another crystal's structure, with its cell estimated from like compounds, by learned potentials and a fit to DFT's volumes"}, "values": {"electron_mass_mₑ": 0.5, "electron_masses_by_direction_mₑ": {"in the ab plane": 0.51, "along c": 0.48}, "electron_density_of_states_mass_mₑ": 0.49, "effective_density_of_conduction_states_at_300_K_per_cm3": 8.7e+18, "conduction_bottom_at": "Γ", "distance_to_the_next_conduction_band_eV": 1.06, "hole_mass_mₑ": 2.3, "hole_masses_by_direction_mₑ": {"in the ab plane": 1.6, "along c": "over 50"}, "hole_density_of_states_mass_mₑ": 5.5, "effective_density_of_valence_states_at_300_K_per_cm3": 3.3e+20, "valence_top_at": "A", "distance_to_the_next_valence_band_eV": 0.0}, "ground_state": {"method": "r²SCAN", "program": "dft", "energy_above_hull_meV_per_atom": 0, "magnetic_order": "none"}, "notes_on_the_results": {"notes": ["Holes, whose edge lies at A: 1.57 mₑ in the ab plane and 150 along c, with a harmonic mean of 2.35. Their density-of-states mass, with all bands and valleys, is 5.54 mₑ. Two bands meet at the edge, to within 5 meV."]}, "run_times": {"this_property": ["r²SCAN single point with band energies, 2 runs (18 atoms, 36 k-points): 19 s (bands at 1 k-point) and 35 s (bands at 24 k-points) on 4 vCPUs (Intel Xeon).", "r²SCAN single point with band energies, 5 runs (18 atoms, 36 k-points): from 21 s to 66 s (both of those: bands at 320 k-points) on 16 vCPUs, summing to 3.5 min.", "BoltzTraP2, band interpolation and Boltzmann transport (18 atoms, 5 bands, 556 irreducible k-points): 10 s on 4 vCPUs (AMD EPYC).", "Together these used 60 vCPU-minutes."]}}